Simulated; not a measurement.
{"formula": "Mg2In2Se5", "space_group": "P-3m1", "property": "orbital make-up of the electronic states", "method": {"name": "r²SCAN+rVV10, with Löwdin's projections of the states", "program": "our DFT code", "known_error": "In our tests on 61 crystals, our DFT code and VASP agreed within 0.05 eV on a centre and 1 point on a share nine times in ten, but another choice of orbitals often changes a share by 10 to 60% of itself, and typically moves a centre by 0.1 eV, or by 0.3 for an early metal's d and 0.7 for a metal's p."}, "notes": ["Our DFT code projects the states on free atoms' orbitals, made orthogonal by Löwdin's method, and our own script averages over energy, so counts and shares are approximate.", "A shell's centre is the mean energy of the middle 80% of its filled states, over all its element's atoms, and its marks are the means around their 10% and 90% points. Its count includes its share of the bonds, so a formally empty shell has one too.", "Energies are from the valence-band top, and states are counted down to −17 eV. A shell may have gaps between its marks, so its centre is a mean and needn't be a level. Weight in a distant band can pull a mark far out, and the centre too.", "The shares of the highest filled and the lowest empty state are means over any states that are degenerate with them. Those within 0.3 eV can differ, since a flatter band nearby can outweigh that state.", "The rest of the states lies in shells that aren't named, such as most elements' outer s, or in no orbital, as between the atoms. Most metals' empty p shells aren't projected on, so their neighbours' counts and shares take in part of that weight.", "These states are calculated without spin–orbit coupling, which would split In 5p and Se 4p."], "caution": "The crystal's structure or ground state is in some doubt; see the notes after the results.", "structure": {"cell": {"a": 4.021, "c": 16.431}, "sites": [["Mg", "2d", "1/3", "2/3", 0.0957], ["In", "2d", "1/3", "2/3", 0.6714], ["Se", "1a", 0, 0, 0], ["Se", "2d", "1/3", "2/3", 0.404], ["Se", "2d", "1/3", "2/3", 0.8233]], "relaxed_in": "r²SCAN+rVV10", "starting_structure": "a calculated one, made by putting other elements into a structure from the Materials Project or the Crystallography Open Database and relaxing it with the learned potential PET-OMat"}, "values": {"filled_shells": {"In 5s": {"electrons_per_atom": 1.0, "centre_eV": -6.29, "lower_mark_eV": -12.9, "upper_mark_eV": -4.0}, "In 5p": {"electrons_per_atom": 1.6, "centre_eV": null, "lower_mark_eV": null, "upper_mark_eV": -1.9}, "Se 4p": {"electrons_per_atom": 4.9, "centre_eV": -2.19, "lower_mark_eV": -4.6, "upper_mark_eV": -0.5}}, "shares_within_0.3_eV_of_the_valence_band_top_percent": {"Se 4p": 97, "In 5p": 1, "the rest": 2}, "shares_within_0.3_eV_of_the_conduction_band_bottom_percent": {"In 5s": 41, "Se 4p": 27, "In 5p": 9, "the rest": 23}, "shares_of_the_highest_filled_state_percent": {"Se 4p": 97, "In 5p": 1, "the rest": 2}, "shares_of_the_lowest_empty_state_percent": {"In 5s": 44, "Se 4p": 20, "In 5p": 9, "the rest": 27}}, "ground_state": {"method": "r²SCAN+rVV10", "program": "our DFT code", "energy_above_hull_meV_per_atom": 11, "magnetic_order": "none"}, "notes_on_the_results": {"notes": ["Part of In 5p lies far down, among the s bands, which pull its lower mark down to −13.0 eV, and can pull its centre too, which comes out at −5.46 eV, so neither is given as a value.", "The remaining notes are on the crystal's structure and ground state.", "At its size, the gap in r²SCAN+rVV10 is typically 20 to 40% too narrow, by our tests, and can be under half the real one."]}, "run_times": {"this_property": ["Our DFT code, r²SCAN+rVV10 single point with density of states (9 atoms, 147 k-points, 1,024-point k-mesh for the density of states): 16 s on 16 vCPUs (AMD EPYC)."]}}